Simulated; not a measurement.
{"formula": "Rb3La3US8", "space_group": "R-3m", "property": "band gap", "method": {"name": "HSE06, without phonons or spin–orbit coupling", "program": "dft", "known_error": "We have no test on such magnets, and in our tests on four magnetic dioxides of actinides HSE06 missed the measured gap by 0.3 eV on average."}, "notes": ["Spin–orbit coupling, which is left out, splits a partly filled f shell, and may change this gap markedly.", "The remaining notes are on the crystal's structure and ground state.", "A partly filled 5f shell has several states in r²SCAN, and a calculation can end in one that is up to 0.1 eV per atom above the lowest, with another gap and another ranking of the magnetic orders.", "The ground state's moments on uranium are the spins alone, without the orbital moments that spin–orbit coupling brings. The real moments on uranium, and their order, may be quite different, or they may vanish.", "r²SCAN puts the filled 5f levels of uranium too high and the empty ones too low, so the real gap may be much wider than r²SCAN's.", "r²SCAN+rVV10 can choose the wrong magnetic order, or give one to a crystal that really has none."], "caution": "The crystal's structure or ground state is in some doubt; see the notes after the results.", "structure": {"cell": {"a": 8.477, "c": 23.007}, "sites": [["Rb", "9d", 0.5, 0, 0.5], ["La", "9e", 0.5, 0, 0], ["U", "3a", 0, 0, 0], ["S", "6c", 0, 0, 0.2666], ["S", "18h", 0.1578, 0.8422, 0.0633]], "relaxed_in": "r²SCAN+rVV10", "starting_structure": "a calculated one from the Alexandria database"}, "values": {"band_gap_eV": 2.62, "gap_type": "direct", "valence_top_at": "Γ", "conduction_bottom_at": "Γ", "least_direct_gap_eV": 2.62, "band_gap_with_spin_orbit_eV": null}, "ground_state": {"method": "r²SCAN+rVV10", "program": "dft", "energy_above_hull_meV_per_atom": 31, "band_gap_eV": 0.59, "band_gap_with_spin_orbit_eV": 0.52, "magnetic_order": "ferromagnetic", "kind_of_order_is_decided_in_this_method": false}, "notes_on_the_results": {"notes": ["Both edges belong to the majority spin.", "HSE06 with spin–orbit coupling isn't set up here for magnets. The change that the coupling makes in r²SCAN+rVV10 would leave a gap of 2.55 eV, but what it does to this partly filled shell there needn't hold in HSE06.", "The remaining notes are on the crystal's structure and ground state.", "The magnetic order is undecided, since an order that lay near or below parallel spins in rougher runs has no final run on this structure.", "A distortion to a lower symmetry shifts atoms by up to 0.01 Å, which is averaged out in the structure that is given."]}, "run_times": {"this_property": ["HSE06 single point with band energies, with its SCF unconverged, 2 runs (15 atoms, 16 k-points, bands at 4 k-points, spin-polarised): 74 s to 2.5 min each on 16 vCPUs (AMD EPYC).", "PBEsol+U single point, 2 runs (15 atoms, 6 k-points, spin-polarised): 13 s to 2.1 min each on 4 vCPUs (AMD EPYC).", "PBEsol+U search for the lowest filling of the orbitals (15 atoms, 6 k-points, spin-polarised, light settings): 2.8 min on 4 vCPUs (AMD EPYC).", "HSE06 single point with band energies (15 atoms, 16 k-points, bands at 4 k-points, spin-polarised): 17 min on 16 vCPUs (AMD EPYC).", "Together these used 5.8 vCPU-hours."]}}